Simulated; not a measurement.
{"reaction": "[Cu(NEt2)]2 → 2 Cu(NEt2)", "what": "Splitting the dimer of (diethylamido)copper, in the gas", "ligands": {"NEt2": "diethylamido"}, "about": "Each species is calculated as one uncharged molecule in vacuum, in its lowest form found, whatever its form in a real solid, liquid or vapour. Molecules are chosen to fill series, and some have never been made.", "series": ["Splitting the dimer of M(NEt2), in the gas", "Splitting the dimer of CuZ, in the gas"], "method": {"program": "The DFT code, in Gaussian basis sets, with all electrons and scalar relativity (X2C).", "structures": "Shapes, conformers and spins were searched with the learned potential OrbMol-v2. The lowest few of each spin were then relaxed in PBE0-D3(BJ), which also gave the harmonic vibrations. That used x2c-TZVPPall on C and H, and the energies' basis on other atoms.", "energies": "Single points on those structures, each with a search for lower electronic states, in x2c-TZVPPall (quadruple zeta from K on) with added diffuse functions, and with no counterpoise correction. Open shells are unrestricted, and so is a singlet where that lowers it. Each species has the spin that is lowest in ωB97M-V, which is the main method. ωB97M(2) is a double hybrid. Its second-order term can fail badly for a partly filled d shell, above all in the first row.", "CCSD(T)": "On restricted Hartree–Fock orbitals, in x2c-TZVPPall, plus MP2's change on going to x2c-QZVPPall with added diffuse functions. Hf to Hg instead have cc-pwCVTZ-PP and cc-pwCVQZ-PP, with core potentials. The valence is correlated, with any shells just under it, and the rest is frozen. It isn't extrapolated to a complete basis.", "thermal_terms": "An ideal gas at 1 bar, of rigid rotors with PBE0-D3(BJ)'s unscaled harmonic vibrations. The entropy of modes under about 100 cm⁻¹ is damped by Grimme's formula. Only one conformer counts, so entropies and free energies of floppy molecules are rough. All the methods share these terms, and the spin–orbit shift.", "charges_and_bond_orders": "Intrinsic charges and spin populations come from the DFT code's own form of intrinsic atomic orbitals, and bond orders are Wiberg–Mayer indices in similar orbitals.", "spin_orbit_coupling": "Only degenerate radicals' first-order lowering is counted, from their PBE0 orbitals, or for a free atom from the DFT code's built-in PBE atom."}, "check_against_measurements": "This reaction counts as unchecked, as the check had too few cases like it. On 20 measured enthalpies of splitting dimers (halides of Li, Na, K, Al, Ga, In, Sn and Fe, and Al2Me6), ωB97M-V is off by a mean of 5 kJ/mol (3.1%), and passes the marks that were set beforehand.", "check_of_the_search": "Of 139 random reactions that were searched again, with 2.5 times the effort and other random starts, 0 of 263 species and 2 of 32 saddles came out over 4 kJ/mol lower. The largest fall in a barrier was 41 kJ/mol (13%). The reaction enthalpies moved by a mean of 0.1 kJ/mol (0.04%). That leaves out 1 whose repeat hadn't ended.", "doubts": ["Some of these results are doubtful; see the notes after them."], "products_less_reactants": {"enthalpy_at_298_K_kJ_per_mol": {"ωB97M-V": 246.0, "PBE0-D3(BJ)": 239.6, "r²SCAN-D4": 245.8, "ωB97M(2)": 270.6, "CCSD(T)": 272.3}, "agreement": "The 5 values agree on its sign. They span 33 kJ/mol, or 13% of ωB97M-V's.", "its_parts_kJ_per_mol": {"ωB97M-V electronic energy": 254.2, "spin–orbit shift": 0.0, "PBE0-D3(BJ) zero-point energy": -8.0, "heating to 298 K": -0.2}, "PBE0-D3(BJ)_entropy_at_298_K_J_per_mol_K": 193, "ωB97M-V_Gibbs_energy_at_1_bar_kJ_per_mol": {"298 K": 188, "500 K": 148, "700 K": 108}, "D3(BJ)_dispersion's_part_of_PBE0's_value_kJ_per_mol": 30.1}, "ceilings_on_the_rate": {"method": "A rough ceiling, as no path was searched: the equilibrium constant, times the rate at which the two products would rejoin if every collision of hard spheres 5 Å across did so, and at most kT/h. A barrier to rejoining, a change of spin or the need to line up makes the real rate lower, perhaps by powers of ten. It's the forward rate alone, in the high-pressure limit, so a small molecule at a reactor's pressure can be far slower, and a surface far faster. The rates aren't checked against measurements, and an error of 10 kJ/mol changes one 8-fold at 300 °C. The methods share their entropies, whose error can be tenfold too, and isn't in the spread.", "200 °C": {"log10_of_the_rate_per_s": {"ωB97M-V": -7.6, "PBE0-D3(BJ)": -6.9, "r²SCAN-D4": -7.5, "ωB97M(2)": -10.3, "CCSD(T)": -10.5}, "spread_across_methods_in_powers_of_ten": 3.6, "in_ωB97M-V": {"set_by": "the products' parting", "ΔH_kJ_per_mol": 243, "log10_of_the_prefactor_of_exp(−ΔH/RT)_per_s": 19.3}}, "300 °C": {"log10_of_the_rate_per_s": {"ωB97M-V": -2.8, "PBE0-D3(BJ)": -2.2, "r²SCAN-D4": -2.8, "ωB97M(2)": -5.1, "CCSD(T)": -5.2}, "spread_across_methods_in_powers_of_ten": 3.0, "in_ωB97M-V": {"set_by": "the products' parting", "ΔH_kJ_per_mol": 242, "log10_of_the_prefactor_of_exp(−ΔH/RT)_per_s": 19.2}}, "400 °C": {"log10_of_the_rate_per_s": {"ωB97M-V": 0.5, "PBE0-D3(BJ)": 1.0, "r²SCAN-D4": 0.5, "ωB97M(2)": -1.4, "CCSD(T)": -1.5}, "spread_across_methods_in_powers_of_ten": 2.5, "in_ωB97M-V": {"set_by": "the products' parting", "ΔH_kJ_per_mol": 240, "log10_of_the_prefactor_of_exp(−ΔH/RT)_per_s": 19.1}}}, "species": [{"species": "[Cu(NEt2)]2", "name": "(diethylamido)copper dimer", "formula": "C8H20Cu2N2", "spin": "singlet", "spins_tried": ["singlet", "quintet"], "starts_relaxed": {"by the learned potential": 70, "by DFT, until clearly higher": 5}, "in_PBE0-D3(BJ)": {"bonds_to_the_centre": [{"ligand": "NEt2", "count": 2, "binds": "bridging", "distances_Å": {"Cu–N": [2.004, 2.005]}, "sum_of_those_bonds'_orders": 0.77, "ligand's_intrinsic_charge_e": -0.53}], "angles_degrees": {"N–Cu–N": [111]}, "distance_between_the_centres_Å": 2.27, "bond_order_between_the_centres": 0.05, "centre's_charge_e": {"intrinsic": 0.53, "Bader": 0.48}, "dipole_moment_D": 0.09, "highest_filled_level_eV": -5.05, "orbital_gap_eV": 3.85, "zero_point_energy_kJ_per_mol": 727.9, "entropy_at_298_K_J_per_mol_K": 553, "strongest_harmonic_infrared_bands_[cm⁻¹,km/mol]": [[1178, 68], [1476, 61], [2957, 370], [2969, 125], [3121, 161]], "atoms_Å": "Cu 0.000 0.000 0.000; C 3.010 0.913 -0.736; C 2.968 -0.440 -0.065; N 1.759 -0.649 0.710; C 1.788 -1.973 1.307; C 0.563 -2.270 2.142; H 2.169 1.033 -1.424; H 3.933 1.037 -1.307; H 2.958 1.718 0.002; H 3.061 -1.225 -0.831; H 3.851 -0.548 0.585; H 2.686 -2.079 1.936; H 1.881 -2.737 0.519; H 0.470 -1.557 2.968; H -0.347 -2.207 1.538; H 0.614 -3.273 2.569; Cu 1.032 0.838 1.840; C 0.111 3.313 0.019; C -1.057 2.720 0.772; N -0.796 1.365 1.225; C -1.893 0.862 2.042; C -3.172 0.559 1.274; H 1.006 3.336 0.647; H -0.107 4.335 -0.299; H 0.342 2.724 -0.872; H -1.290 3.358 1.640; H -1.944 2.755 0.124; H -2.119 1.582 2.844; H -1.563 -0.057 2.537; H -3.596 1.452 0.813; H -2.971 -0.167 0.481; H -3.930 0.138 1.938"}}, {"species": "Cu(NEt2)", "name": "(diethylamido)copper", "formula": "C4H10CuN", "spin": "singlet", "spins_tried": ["singlet", "triplet"], "starts_relaxed": {"by the learned potential": 38, "by DFT, until clearly higher": 2}, "in_PBE0-D3(BJ)": {"bonds_to_the_centre": [{"ligand": "NEt2", "count": 1, "distances_Å": {"Cu–N": 1.82}, "bond_order": 0.76, "relaxed_force_constant_N_per_m": 236, "ligand's_intrinsic_charge_e": -0.47}], "centre's_charge_e": {"intrinsic": 0.47, "Bader": 0.43}, "dipole_moment_D": 2.07, "highest_filled_level_eV": -5.14, "orbital_gap_eV": 3.04, "zero_point_energy_kJ_per_mol": 359.9, "entropy_at_298_K_J_per_mol_K": 373, "strongest_harmonic_infrared_bands_[cm⁻¹,km/mol]": [[1198, 77], [2918, 228], [2956, 121], [3095, 83], [3126, 53]], "atoms_Å": "Cu 0.000 0.000 0.000; C -0.955 -2.887 -0.219; C -0.195 -2.386 -1.426; N 0.665 -1.271 -1.121; C 1.377 -0.807 -2.285; C 2.285 0.365 -1.988; H -0.267 -3.137 0.591; H -1.541 -3.775 -0.462; H -1.649 -2.122 0.149; H -0.907 -2.161 -2.241; H 0.436 -3.207 -1.806; H 1.995 -1.640 -2.659; H 0.700 -0.546 -3.118; H 2.865 0.648 -2.868; H 1.701 1.240 -1.679; H 2.977 0.119 -1.181"}}], "notes_on_the_results": {"doubts": ["ωB97M-V's reaction energy is 26 kJ/mol below CCSD(T)'s 281 (both electronic), so the main value is unsure."], "remarks": ["The dimer is bridged by 2 NEt2."]}, "run_times": ["search over shapes, conformers and spins, with the learned potential OrbMol-v2, 2 runs (16 to 32 atoms): 52 to 483 s each on 4 vCPUs (AMD EPYC).", "PBE0-D3(BJ) relaxations and vibrations, in the DFT code (32 atoms): 96 s on one H200.", "single points in four functionals, with PBE0's charges and bond orders, in the DFT code (32 atoms): 377 s on 16 vCPUs (AMD EPYC).", "PBE0-D3(BJ) relaxations and vibrations, in the DFT code (16 atoms): 202 s on 8 vCPUs (AMD EPYC).", "single points in four functionals, with PBE0's charges and bond orders, in the DFT code (16 atoms): 391 s on 8 vCPUs (AMD EPYC).", "CCSD(T) in a triple-zeta basis, and MP2 in a quadruple-zeta one, in the DFT code (32 atoms): 75 s on one H200.", "CCSD(T) in a triple-zeta basis, and MP2 in a quadruple-zeta one, in the DFT code (16 atoms): 309 s on 16 vCPUs (AMD EPYC)."]}